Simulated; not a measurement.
{"material": "amorphous In₁₂Ge₁₁Te₇₇", "nominal_atomic_percent": {"Ge": 11.0, "In": 12.0, "Te": 77.0}, "how_its_cells_were_made": "A learned potential (a NEP) cooled 6 melts of about 100 atoms (starting temperature 1200 K) at 0.7 K/ps, under 0.3 GPa, and another, PET-MAD, annealed them. VASP, in r²SCAN+rVV10 without spin, then relaxed each glass's atoms and volume at 0 K. The melts were cooled under a load, which was chosen to bring six trial glasses near their measured densities. So fast a quench leaves more disorder than a real glass has, and the composition may really crystallise or unmix.", "cell": "Number 2 of 6. One cell's values scatter about the glass's.", "atoms_in_the_cell": {"Ge": 11, "In": 12, "Te": 77}, "structure": {"method": "A learned potential's quench, last relaxed in r²SCAN+rVV10 by our DFT code.", "cubic_cell_side_angstrom": 15.119, "positions_angstrom": {"Ge": [[7.86, 5.38, 6.63], [11.54, 1.91, 4.8], [0.79, 5.76, 14.67], [5.24, 8.93, 6.6], [9.31, 9.15, 6.11], [7.16, 8.11, 9.86], [8.87, 8.42, 13.26], [8.19, 9.27, 2.31], [9.86, 7.43, 2.16], [9.49, 14.26, 3.81], [12.77, 10.77, 12.98]], "In": [[3.43, 2.52, 13.83], [9.26, 4.45, 10.97], [13.15, 14.56, 1.64], [0.88, 8.58, 6.35], [7.51, 14.15, 7.19], [5.67, 12.95, 3.87], [2.98, 8.03, 3.05], [12.76, 6.13, 5.12], [14.85, 2.98, 2.02], [13.78, 10.62, 9.17], [1.33, 8.58, 11.8], [10.06, 11.48, 9.43]], "Te": [[7.09, 8.16, 4.64], [9.92, 4.43, 14.03], [13.08, 0.13, 5.91], [5.59, 0.59, 3.57], [13.91, 7.2, 7.6], [1.8, 8.18, 14.53], [10.77, 13.59, 0.05], [2.27, 4.09, 0.95], [11.93, 13.31, 4.14], [11.71, 10.58, 7.36], [8.99, 1.87, 12.82], [7.61, 10.26, 8.4], [5.72, 1.63, 0.0], [14.63, 2.96, 6.68], [10.23, 11.05, 12.25], [0.54, 0.47, 3.32], [9.88, 6.89, 7.53], [11.25, 0.36, 12.86], [3.23, 7.19, 5.73], [4.67, 10.97, 9.86], [0.34, 5.04, 12.2], [7.2, 9.74, 15.01], [14.74, 12.26, 0.77], [9.58, 7.45, 10.64], [7.42, 12.91, 12.93], [3.32, 11.42, 13.89], [5.72, 8.72, 11.96], [2.4, 7.54, 9.44], [8.63, 3.25, 8.35], [6.09, 2.42, 9.23], [7.55, 3.81, 1.75], [15.03, 10.19, 4.22], [0.12, 4.9, 4.4], [1.23, 10.9, 7.99], [6.92, 14.97, 10.82], [12.65, 4.25, 13.34], [9.49, 14.26, 9.19], [4.14, 0.17, 11.62], [4.79, 13.23, 8.06], [13.34, 13.25, 10.14], [0.1, 12.58, 6.05], [12.3, 1.51, 10.07], [13.54, 5.38, 0.72], [10.11, 10.97, 2.38], [9.63, 5.08, 3.19], [2.64, 10.84, 2.9], [5.0, 6.84, 1.62], [1.64, 0.24, 14.25], [10.91, 7.58, 14.82], [0.05, 1.75, 10.46], [5.02, 13.87, 13.96], [14.19, 12.96, 12.86], [12.96, 10.12, 0.38], [13.58, 8.81, 11.35], [5.4, 4.62, 3.24], [5.17, 11.49, 1.55], [8.18, 12.33, 5.07], [11.56, 8.45, 3.95], [0.6, 14.83, 8.63], [9.06, 1.27, 5.22], [11.94, 2.1, 2.25], [2.88, 0.4, 1.81], [6.43, 4.41, 11.73], [0.23, 7.47, 2.72], [12.06, 4.24, 10.24], [11.62, 3.89, 6.46], [2.24, 11.46, 11.35], [0.87, 5.32, 8.49], [6.7, 6.54, 13.54], [3.26, 4.64, 11.96], [2.05, 1.59, 6.95], [14.28, 1.33, 14.62], [3.92, 11.71, 5.68], [8.64, 14.71, 1.38], [2.84, 3.02, 9.4], [5.54, 1.0, 6.41], [5.92, 6.47, 8.25]]}}, "density": {"method": "The volume that VASP's r²SCAN+rVV10 gave after the learned potential's quench.", "known_error": "It was about 4% under the measured density in 32 chalcogenide glasses and films.", "g_per_cm3": 5.77}, "thermal_conductivity": {"method": "Calculated by the harmonic theory of Allen and Feldman, in r²SCAN+rVV10 without spin, by our plane-wave PAW DFT code. That relaxed the cell's atoms again at its volume, to 0.003 eV/Å, and found its force constants by perturbation theory, at 300 eV and Γ. They were interpolated to 4×4×4 wavevectors. The long-ranged forces of the Born charges are left out in this cell, where the filled and empty levels at that k-point, which may be a defect's, lie within 0.5 eV, and the levels there are smeared by 0.05 eV. A mode's diffusivity sums its couplings to the others by the heat flux, and we gave that sum's delta function a Gaussian's standard deviation of 0.27 meV, which is four spacings of the lower half of the modes. The modes have Bose–Einstein statistics, and the structure is frozen at every temperature. Anharmonicity, the long free paths of sound waves, any electrons' heat and a film's interfaces are left out.", "known_error": "It usually reads low, and it failed its check on changes. For about 35 chalcogenide glasses and films at room temperature, it gave a median of about 0.75 of the measured value, and 0.6 to 1.15 for eight in ten. Most bulk selenides read about 0.7, as did Ge₂Sb₂Te₅, the best-measured film, while one laboratory's films and two Te-rich glasses mostly read high. It followed the changes among bulk Ge–Ga–Se glasses, but among like tellurides it did worse than assuming none. Other temperatures are unchecked, and many such glasses soften or crystallise below 600 K.", "at_300_k_w_per_m_k": 0.142, "along_x_y_and_z_at_300_k_w_per_m_k": [0.146, 0.132, 0.148], "by_temperature_w_per_m_k": {"100 K": 0.134, "150 K": 0.139, "200 K": 0.141, "250 K": 0.141, "300 K": 0.142, "400 K": 0.142, "500 K": 0.142, "600 K": 0.143}}, "run_times": ["r²SCAN+rVV10 relaxation, perturbation theory and Allen–Feldman sums in our DFT code (100 atoms): 2,351 s on 16 vCPUs (AMD EPYC)."]}